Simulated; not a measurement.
{"series": "surface segregation, as the crystal changes (dopant: Bi; its sublattice: anion sites; face: (001)-2×2; cover: H)", "what_changes": "the crystal", "about": "These values are gathered from the members' own records, and the series may have further members that aren't given here. A pair of members is compared in the methods that have both. The methods disagree on it if two put it in opposite orders, each by more than any stated margin, and it's otherwise too close to tell if one is within that margin. Signs are counted likewise. A percentage is null where the mean size is within the margin. Agreement between methods doesn't show that they're right.", "quantities": [{"quantity": "the segregation energy from a deep layer to the lowest site in the outermost layer of the atoms that it replaces, with any cover left in place, in eV", "methods_and_checks": ["Plane-wave PAW DFT on slabs in the DFT code, with no zero-point terms. The structures were relaxed with r²SCAN+rVV10, and any other method is a single point on those. This sort of step missed our check against measurements. Against 6 measured segregation enthalpies on Si(001) and Ge(001), r²SCAN+rVV10 was off by 0.29 eV on average (53% of their mean size), and too low in 4. On the same structures the error was 0.30 eV (53%) in HSE06-D3(BJ), 0.26 eV (47%) in rev-vdW-DF2, 0.28 eV (51%) in RPBE. Of 9 differences over 0.3 eV between those cases, r²SCAN+rVV10 had the right sign in 8, and was off by 0.39 eV (72%) on average. The references are all one laboratory's, from growth that may not have reached equilibrium, and no compound was checked. RPBE has no dispersion term, so can put a state that dispersion binds, as it does a large adsorbed molecule, far too high. The methods' agreement is therefore also counted without it. "], "members": [{"member": "GaP", "note": "Its own record lists a doubt.", "r²SCAN+rVV10": -1.57, "HSE06-D3(BJ)": -1.45, "rev-vdW-DF2": -1.56, "RPBE": -1.61, "ωB97M-V": -1.49}, {"member": "InP", "r²SCAN+rVV10": -1.17, "HSE06-D3(BJ)": -1.08, "rev-vdW-DF2": -1.14, "RPBE": -1.2, "ωB97M-V": -1.14}], "agreement": {"margin": 0.03, "all methods but RPBE": {"on_each_member's_sign": {"agree": 2, "disagree": 0}, "on_each_pair's_order": {"agree": 1, "disagree": 0}}, "all methods": {"on_each_member's_sign": {"agree": 2, "disagree": 0}, "on_each_pair's_order": {"agree": 1, "disagree": 0}}, "HSE06-D3(BJ) against r²SCAN+rVV10": {"on_each_member's_sign": {"agree": 2, "disagree": 0}, "on_each_pair's_order": {"agree": 1, "disagree": 0}, "mean_difference": 0.105, "mean_absolute_difference_as_percent_of_the_mean_size": 7.7, "mean_absolute_difference_in_changes_between_members_as_percent_of_their_mean_size": 7.5}, "rev-vdW-DF2 against r²SCAN+rVV10": {"on_each_member's_sign": {"agree": 2, "disagree": 0}, "on_each_pair's_order": {"agree": 1, "disagree": 0}, "mean_difference": 0.02, "mean_absolute_difference_as_percent_of_the_mean_size": 1.5, "mean_absolute_difference_in_changes_between_members_as_percent_of_their_mean_size": 5.0}, "ωB97M-V against r²SCAN+rVV10": {"on_each_member's_sign": {"agree": 2, "disagree": 0}, "on_each_pair's_order": {"agree": 1, "disagree": 0}, "mean_difference": 0.055, "mean_absolute_difference_as_percent_of_the_mean_size": 4.0, "mean_absolute_difference_in_changes_between_members_as_percent_of_their_mean_size": 12.5}, "RPBE against r²SCAN+rVV10": {"on_each_member's_sign": {"agree": 2, "disagree": 0}, "on_each_pair's_order": {"agree": 1, "disagree": 0}, "mean_difference": -0.035, "mean_absolute_difference_as_percent_of_the_mean_size": 2.6, "mean_absolute_difference_in_changes_between_members_as_percent_of_their_mean_size": 2.5}}}, {"quantity": "the segregation energy from a deep layer to the lowest site in the second outermost layer of the atoms that it replaces, with any cover left in place, in eV", "methods_and_checks": ["Plane-wave PAW DFT on slabs in the DFT code, with no zero-point terms. The structures were relaxed with r²SCAN+rVV10, and any other method is a single point on those. This sort of step missed our check against measurements. Against 6 measured segregation enthalpies on Si(001) and Ge(001), r²SCAN+rVV10 was off by 0.29 eV on average (53% of their mean size), and too low in 4. On the same structures the error was 0.30 eV (53%) in HSE06-D3(BJ), 0.26 eV (47%) in rev-vdW-DF2, 0.28 eV (51%) in RPBE. Of 9 differences over 0.3 eV between those cases, r²SCAN+rVV10 had the right sign in 8, and was off by 0.39 eV (72%) on average. The references are all one laboratory's, from growth that may not have reached equilibrium, and no compound was checked. RPBE has no dispersion term, so can put a state that dispersion binds, as it does a large adsorbed molecule, far too high. The methods' agreement is therefore also counted without it. "], "members": [{"member": "GaP", "note": "Its own record lists a doubt.", "r²SCAN+rVV10": -0.74, "HSE06-D3(BJ)": -0.71, "rev-vdW-DF2": -0.68, "RPBE": -0.67, "ωB97M-V": -0.72}, {"member": "InP", "r²SCAN+rVV10": -0.63, "HSE06-D3(BJ)": -0.62, "rev-vdW-DF2": -0.57, "RPBE": -0.57, "ωB97M-V": -0.64}], "agreement": {"margin": 0.03, "all methods but RPBE": {"on_each_member's_sign": {"agree": 2, "disagree": 0}, "on_each_pair's_order": {"agree": 1, "disagree": 0}}, "all methods": {"on_each_member's_sign": {"agree": 2, "disagree": 0}, "on_each_pair's_order": {"agree": 1, "disagree": 0}}, "HSE06-D3(BJ) against r²SCAN+rVV10": {"on_each_member's_sign": {"agree": 2, "disagree": 0}, "on_each_pair's_order": {"agree": 1, "disagree": 0}, "mean_difference": 0.02, "mean_absolute_difference_as_percent_of_the_mean_size": 2.9, "mean_absolute_difference_in_changes_between_members_as_percent_of_their_mean_size": 18.2}, "rev-vdW-DF2 against r²SCAN+rVV10": {"on_each_member's_sign": {"agree": 2, "disagree": 0}, "on_each_pair's_order": {"agree": 1, "disagree": 0}, "mean_difference": 0.06, "mean_absolute_difference_as_percent_of_the_mean_size": 8.8, "mean_absolute_difference_in_changes_between_members_as_percent_of_their_mean_size": 0.0}, "ωB97M-V against r²SCAN+rVV10": {"on_each_member's_sign": {"agree": 2, "disagree": 0}, "on_each_pair's_order": {"agree": 1, "disagree": 0}, "mean_difference": 0.005, "mean_absolute_difference_as_percent_of_the_mean_size": 2.2, "mean_absolute_difference_in_changes_between_members_as_percent_of_their_mean_size": 27.3}, "RPBE against r²SCAN+rVV10": {"on_each_member's_sign": {"agree": 2, "disagree": 0}, "on_each_pair's_order": {"agree": 1, "disagree": 0}, "mean_difference": 0.065, "mean_absolute_difference_as_percent_of_the_mean_size": 9.5, "mean_absolute_difference_in_changes_between_members_as_percent_of_their_mean_size": 9.1}}}]}